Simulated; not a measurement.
{"formula": "Au3Bi2Sb2", "space_group": "C2/m", "property": "relaxed structure and formation energy", "method": {"name": "r²SCAN+rVV10", "program": "our DFT code"}, "notes": ["A learned potential took the relaxation's first steps, and DFT finished it. No distortion of lower symmetry was looked for, except any that an order of spins or orbitals brings, so the crystal may be unstable against one.", "The values with spin–orbit coupling rest on a further run, with no atom moved. All the others leave it out. In our tests on six compounds, our DFT code and VASP differed by 0.01 eV per atom on average in the coupling's effect on the formation energy.", "The hull is built from a list of measured and predicted phases of these elements, in the same method. Most of those were relaxed by a learned potential and then loosely by DFT, which in a few left the potential's cell as it was.", "In our tests the cohesive energies of 22 transition metals missed by 0.4 eV per atom on average, and a compound carries its elements' errors in proportion.", "Without spin–orbit coupling, which lowers free atoms of Tl, Pb, Bi and Po, the cohesive energy is too high.", "The states at the Fermi level are averaged over about 0.1 eV.", "A label such as Au1 counts that element's sites, in the structure's order.", "The formation energy is relative to fcc Au, rhombohedral Bi and rhombohedral Sb.", "Our list of phases has no other structure of this formula, so none was compared."], "values": {"formation_energy_eV_per_atom": 0.017, "energy_above_hull_meV_per_atom": 46, "cohesive_energy_eV_per_atom": 3.14, "band_gap_eV": 0.0, "states_at_fermi_level_per_eV_per_atom": 0.38, "unenhanced_sommerfeld_coefficient_mJ_per_K2_per_mol_of_atoms": 0.89, "density_g_per_cm3": 11.51, "volume_Å3_per_atom": 25.81, "magnetic_order": "none", "formation_energy_with_spin_orbit_eV_per_atom": 0.03, "band_gap_with_spin_orbit_eV": 0.0, "states_at_fermi_level_with_spin_orbit_per_eV_per_atom": 0.37, "dimensions_of_bonding": 3, "is_polar": false, "nearest_neighbours_Å": {"Au–Sb": 2.81, "Au–Bi": 2.83}, "neighbours": {"Au1": "4 Sb at 2.84 Å, 2 Au at 2.90 Å and 2 Bi at 3.02 Å", "Au2": "2 Sb at 2.81 Å, 4 Bi (2 at 2.83, 1 at 2.95 and 1 at 3.14 Å) and 1 Au at 2.90 Å", "Bi": "5 Au at 2.83 to 3.14 Å", "Sb": "4 Au (2 at 2.81 and 2 at 2.84 Å) and 1 Sb at 2.94 Å"}, "shortest_distances_of_other_pairs_Å": {"Bi–Sb": 3.59, "Bi–Bi": 3.96}, "lowest_mixture_of_other_formulas": [{"formula": "AuBiSb", "space_group": "P2_13", "share_of_atoms": 0.857, "formation_energy_eV_per_atom": -0.033, "structure_is_from": "Alexandria"}, {"formula": "Au", "share_of_atoms": 0.143}], "energy_above_that_mixture_meV_per_atom": 46}, "structure": {"cell": {"a": 13.674, "b": 4.351, "c": 6.075, "beta": 91.13}, "sites": [["Au", "2a", 0, 0, 0], ["Au", "4i", 0.1764, 0, 0.7427], ["Bi", "4i", 0.1913, 0, 0.2587], ["Sb", "4i", 0.454, 0, 0.2794]], "relaxed_in": "r²SCAN+rVV10", "before_relaxation": {"source": "a calculated one from the Alexandria database", "space_group": "C2/m", "cell": {"a": 13.791, "b": 4.432, "c": 6.186, "beta": 91.39}, "sites": [["Au", "2a", 0, 0, 0], ["Au", "4i", 0.1756, 0, 0.7386], ["Bi", "4i", 0.1924, 0, 0.258], ["Sb", "4i", 0.4553, 0, 0.2778]]}}, "notes_on_the_results": {"notes": ["No lower state came from starting with parallel or opposed spins."], "on_the_method": {"known_error": "On compounds with a large volume per atom in our tests, it missed measured formation enthalpies by 0.06 eV per atom and volumes by 1.7% on average. Its competing phases and elements may have used any of our builds. Put on one zero, their energies agreed within 0.13 meV per atom in nine of ten, but about one magnetic run in fifty ended in another state."}}, "run_times": {"relaxation_and_ground_state": ["The learned potential PET-MAD, first guess at the structure, which DFT may not use (7 atoms): 12 s on 4 vCPUs (AMD EPYC).", "Our DFT code, r²SCAN+rVV10 single point, 3 runs (7 atoms): from 12 s (48 k-points, spin-polarised) to 14 s (192 k-points, light settings) on 4 vCPUs (AMD EPYC), summing to 38 s.", "Our DFT code, r²SCAN+rVV10 single point, 9 runs: from 8 s (7 atoms, 192 k-points, spin-polarised, light settings) to 24 s (14 atoms, 96 k-points, spin-polarised, light settings) on 16 vCPUs, summing to 1.9 min.", "Our DFT code, r²SCAN+rVV10 relaxation (7 atoms, 216 k-points, 6 steps): 13 s on 16 vCPUs (AMD EPYC).", "Our DFT code, r²SCAN+rVV10 single point with band energies (7 atoms, 270 k-points, bands at 356 k-points): 11 s on 16 vCPUs (AMD EPYC).", "Our DFT code, r²SCAN+rVV10 single point with density of states (7 atoms, 135 k-points, 1,080-point k-mesh for the density of states): 10 s on 16 vCPUs (AMD EPYC).", "Our DFT code, r²SCAN+rVV10+SOC single point with density of states (7 atoms, 135 k-points, 1,080-point k-mesh for the density of states): 35 s on 16 vCPUs (AMD EPYC).", "Together these used 52 vCPU-minutes."]}}